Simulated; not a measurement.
{"formula": "NaMgNiAtO6", "space_group": "P312", "property": "band gap", "method": {"name": "HSE06, without phonons or spin–orbit coupling, but for the values that name the coupling", "program": "dft", "known_error": "In our tests on 44 magnetic insulators of 3d metals, HSE06 missed the measured gap, mostly an edge of absorption, by 0.7 eV on average, and was usually too wide."}, "notes": ["Whether the gap is direct is judged in the zone of the magnetic cell, which is twice as large as the crystal's primitive cell and folds its bands.", "That is with the moments along c, and is only an estimate, since a magnet's band edges may be other states in the two methods.", "The remaining notes are on the crystal's structure and ground state.", "Nearly all the compounds of At from which the hull is built are copies of like elements' compounds, so a missing competing phase is likelier than usual.", "Spin–orbit coupling, left out unless a result names it, is strong in At. In our r²SCAN tests it raised four astatides' formation energies by 0.2 eV per At atom, lowered KAtF₄'s by as much, and narrowed the astatides' gaps by up to 0.9 eV.", "r²SCAN+U can choose the wrong magnetic order, or give one to a crystal that really has none."], "values": {"band_gap_eV": 2.26, "gap_type": "indirect", "least_direct_gap_eV": 2.3, "band_gap_with_spin_orbit_eV": 2.29, "sizes_of_the_largest_moments_within_atomic_spheres_μB": {"Ni": 1.72}}, "structure": {"cell": {"a": 5.286, "c": 5.807}, "sites": [["Na", "1a", 0, 0, 0], ["Mg", "1b", 0, 0, 0.5], ["Ni", "1d", "1/3", "2/3", 0.5], ["At", "1f", "2/3", "1/3", 0.5], ["O", "6l", 0.3429, 0.0115, 0.6828]], "relaxed_in": "r²SCAN+U (U = 2.4 eV on Ni)", "starting_structure": "a guess, made by putting other elements into another crystal's structure, with its cell estimated from like compounds, by learned potentials and a fit to DFT's volumes"}, "ground_state": {"method": "r²SCAN+U", "program": "dft", "energy_above_hull_meV_per_atom": 108, "band_gap_eV": 1.27, "band_gap_with_spin_orbit_eV": 1.3, "magnetic_order": "antiferromagnetic"}, "notes_on_the_results": {"notes": ["The gap with spin–orbit coupling is HSE06's, plus the 0.03 eV that the coupling adds to the gap in r²SCAN+U on this structure."]}, "run_times": {"this_property": ["HSE06 single point with band energies (20 atoms, 32 k-points, bands at 2 k-points, spin-polarised): 2.0 min on 16 vCPUs (AMD EPYC)."]}}